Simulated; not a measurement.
{"material": "amorphous SiO₂/largely crystalline HfO₂ with an oxide layer of 50% Be and 50% P", "family": "dipole layers between amorphous silica and largely crystalline hafnia", "design": {"dopant": "Be", "codopant": "P", "share": 50}, "added_cations_1e14_per_cm2": {"Be": 3.63, "P": 3.63}, "method": "Learned potentials made this structure. NEP89 quenched the two films, and PET-MAD relaxed them, and then, with every mass set to 25 u, melted the middle of the stack at 5000 K, held it at 3200 K for 4.5 ps, cooled it to 1400 K in 9 ps and then to 100 K, and relaxed it. r²SCAN at 500 eV (PAW, Γ point, dipole correction) then relaxed it for up to 12 steps, towards 0.12 eV/Å. Atoms tagged 0 stayed where the potentials put them, and those tagged 2 moved as one body. The undoped stacks' and crystalline oxides' values were calculated beforehand in the DFT code, with the same PAW files. A threshold shift is the vacuum step of a blank, which is the same stack with a layer of HfO₂, less this stack's. In trials with P alone, no chain of bonds joined the silica to the hafnia in 3 of 16 cells. The shift of such a cell is that of two separate faces with the oxide between them, and not of a bonded gate stack.", "check_against_measurements": "This method missed its check: for six elements, differences between mean shifts were 0.32 V off, where 0.25 was allowed and predicting no change gives 0.44. That supports a large change's direction, and not its size. The other quantities are unchecked. No measured shift was compared for Be. No measured shift was compared for P.", "limits": "There is no silicon channel, gate metal or fixed charge, and the layer was put at the interface by hand. The potentials have no explicit long-range electrostatics. PET-MAD's energies favour large dipoles more than r²SCAN's do, so it probably exaggerates differences between layers. The slab's free faces can set its gap. The melt's height is fixed by an assumed volume for each oxide, which the added thickness mostly repeats.", "note": "This is one small glass. Its step scatters from glass to glass by 0.6 to 1.2 V, depending on the layer, so only the mean of many is a prediction. A state's shares are as the DFT code divides it among the atoms, and another division would give other shares.", "zero_of_the_shifts": "The blank only adds HfO₂ to HfO₂, which should shift nothing, yet its vacuum step lies 0.26 ± 0.05 V from that of the stack with no layer, for an unknown cause. So the zero of these shifts is unsure by about that much, and those from the blank were mostly more negative than the measured ones. This layer's mean shift is negative from the blank and positive from the stack with no layer, so the calculation doesn't show which way it moves a threshold.", "threshold_shift_of_all_cells_V": {"mean": -0.254, "standard_error": 0.106, "cells": 126, "mean_from_the_stack_with_no_layer": 0.026}, "r2SCAN": {"vacuum_step_hafnia_less_silica_eV": -2.727, "slab_gap_eV": 3.54, "highest_filled_state_shares": {"Si": 0.05, "O": 0.95, "Hf": 0.0, "Be": 0.0, "P": 0.0}, "lowest_empty_state_shares": {"Si": 0.0, "O": 0.4, "Hf": 0.6, "Be": 0.0, "P": 0.0}, "threshold_shift_V": 1.334, "largest_force_left_eV_per_angstrom": 0.054, "dopants": {"Be": {"effective_coordination_number": 3.22, "oxygen_bond_angstrom": 1.585, "share_of_its_oxygens_on_Si": 0.0, "share_of_its_oxygens_on_Hf": 0.77}, "P": {"effective_coordination_number": 3.86, "oxygen_bond_angstrom": 1.536, "share_of_its_oxygens_on_Si": 0.0, "share_of_its_oxygens_on_Hf": 0.67}}, "Si_O_Si_bridges": 47, "oxygens_on_one_Si": 2, "O_O_bonds": 0}, "structure_from_the_learned_potentials": {"cell_angstrom": [10.5, 10.5, 29.0], "elements": "Si O O O O O O O O O Si Si O Si O O O O O Si O O Si Si Si O O Si O O O O O Si Si Si Si O O O Si O Si O O Si O Si O O O O O O O Si Si O O Si O Si Si O O Si O O O O O Si Hf Hf O Hf Hf O O O Hf O Hf O O O O O O O O O O O Hf Hf O O O O O O O O O O O Hf O O O Hf O Hf Hf O Hf O O Hf O Hf Hf O O Hf O O Hf O O Hf Hf O Hf O O O Hf O Hf O O Hf O O O Be P Be O O O O O Be O O Be P P O O O P O", "tags": "0100100000001111101000011001101000111101010101101010101100100110000111101112121222122222222111221122211212211212121112121222111221112121111212211111111111111111111111", "positions_angstrom": [[1.001, 0.464, 6.268], [0.862, 9.486, 10.064], [0.733, 9.462, 5.641], [10.414, 1.648, 5.926], [2.808, 9.586, 12.076], [9.079, 9.995, 8.605], [3.467, 5.588, 7.48], [7.79, 6.24, 5.28], [2.524, 7.428, 5.655], [0.857, 7.606, 7.593], [3.625, 1.691, 6.732], [9.263, 5.832, 5.863], [9.237, 2.48, 12.098], [4.344, 9.892, 11.701], [6.463, 2.922, 12.063], [8.232, 4.924, 13.928], [7.324, 6.933, 12.175], [1.061, 4.887, 7.83], [0.487, 0.29, 12.284], [0.24, 6.236, 8.223], [2.949, 3.075, 7.218], [9.174, 3.035, 7.96], [0.988, 7.881, 5.99], [8.52, 6.327, 13.155], [2.419, 3.932, 11.254], [4.939, 6.402, 5.332], [7.831, 2.153, 5.902], [0.102, 1.729, 11.557], [0.258, 6.426, 9.823], [4.55, 7.909, 7.412], [4.956, 2.045, 10.023], [6.599, 3.22, 7.96], [0.977, 0.293, 7.874], [2.572, 4.368, 8.092], [7.893, 2.944, 11.284], [0.033, 0.019, 9.134], [0.586, 6.438, 11.425], [7.494, 9.025, 10.472], [10.41, 6.859, 5.27], [5.361, 8.667, 12.059], [3.802, 6.824, 6.447], [7.806, 2.05, 9.939], [9.294, 2.764, 6.336], [8.035, 4.348, 10.268], [5.089, 1.95, 6.064], [6.503, 7.902, 11.146], [2.729, 4.049, 9.658], [7.906, 3.385, 8.937], [1.328, 2.791, 11.655], [3.947, 0.714, 7.965], [4.682, 0.88, 12.32], [9.305, 6.053, 7.487], [10.414, 1.382, 9.99], [6.349, 5.993, 7.442], [1.827, 5.391, 11.701], [4.992, 2.339, 11.628], [7.565, 9.588, 8.936], [6.233, 4.165, 5.505], [0.889, 7.922, 12.033], [6.339, 5.727, 5.835], [6.504, 0.295, 8.71], [5.002, 0.663, 9.171], [1.254, 9.456, 11.641], [2.498, 0.951, 5.82], [7.126, 8.416, 7.917], [6.422, 2.822, 6.373], [9.533, 4.225, 5.61], [9.77, 5.96, 12.19], [5.821, 7.184, 9.8], [3.829, 3.451, 11.94], [4.441, 9.97, 10.09], [5.906, 7.376, 8.147], [1.718, 3.009, 19.626], [8.723, 3.026, 19.533], [4.805, 5.776, 17.46], [8.77, 7.015, 23.301], [6.985, 0.032, 18.15], [1.766, 8.269, 21.717], [3.114, 1.568, 19.512], [1.77, 0.295, 21.912], [3.519, 9.681, 22.2], [5.269, 8.269, 21.719], [5.253, 5.361, 19.365], [0.022, 5.865, 23.725], [3.519, 3.058, 23.672], [8.769, 5.543, 21.915], [0.019, 8.305, 23.674], [5.268, 3.019, 21.715], [7.015, 3.057, 23.671], [7.018, 8.308, 23.676], [3.52, 0.618, 23.725], [10.407, 5.234, 16.094], [9.207, 0.995, 17.87], [0.057, 9.589, 19.874], [3.519, 4.43, 22.2], [0.019, 9.68, 22.203], [9.091, 6.869, 17.608], [6.913, 5.098, 16.287], [0.02, 3.057, 23.67], [7.018, 0.618, 23.73], [1.77, 3.02, 21.716], [7.059, 9.409, 20.067], [0.064, 4.323, 19.972], [3.52, 5.868, 23.728], [3.671, 4.106, 20.121], [8.768, 8.27, 21.719], [5.271, 0.294, 21.911], [9.083, 8.288, 16.077], [0.044, 1.816, 19.704], [5.268, 5.544, 21.912], [7.087, 0.502, 13.796], [7.019, 9.68, 22.205], [3.392, 9.393, 20.101], [1.771, 7.015, 23.299], [5.145, 2.222, 19.753], [1.738, 6.744, 18.162], [3.662, 3.485, 16.759], [8.768, 0.293, 21.916], [8.946, 4.031, 17.904], [5.27, 1.765, 23.299], [5.051, 0.334, 18.898], [8.769, 1.766, 23.3], [5.269, 7.015, 23.301], [7.018, 5.868, 23.725], [1.919, 3.812, 17.79], [0.139, 5.577, 18.099], [9.346, 10.354, 15.579], [0.02, 0.618, 23.726], [1.77, 1.767, 23.299], [6.707, 6.868, 19.532], [10.364, 7.0, 19.81], [1.627, 8.097, 19.55], [7.018, 4.431, 22.2], [7.165, 1.665, 19.406], [0.02, 4.431, 22.2], [6.893, 4.162, 20.087], [8.427, 9.146, 17.94], [7.172, 9.038, 15.527], [8.55, 7.845, 19.472], [1.772, 5.545, 21.909], [8.775, 4.311, 15.758], [3.515, 8.308, 23.671], [8.768, 3.019, 21.717], [5.222, 8.439, 19.546], [8.948, 7.371, 14.349], [0.59, 8.74, 16.51], [0.848, 0.798, 16.673], [10.213, 0.426, 19.201], [6.614, 10.466, 15.061], [5.714, 8.471, 16.068], [3.676, 1.77, 15.984], [5.085, 3.325, 18.136], [5.679, 8.801, 17.621], [9.538, 2.355, 15.736], [5.492, 7.045, 15.445], [3.426, 0.1, 19.049], [2.598, 9.9, 15.525], [5.097, 9.979, 15.174], [3.841, 0.35, 15.482], [1.599, 9.857, 16.631], [5.513, 5.671, 16.067], [4.001, 6.88, 19.734], [4.595, 4.635, 15.357], [6.797, 0.879, 16.327], [9.771, 1.028, 16.402], [2.262, 9.762, 18.035]]}, "structure_after_r2SCAN": {"cell_angstrom": [10.5, 10.5, 29.0], "elements": "Si O O O O O O O O O Si Si O Si O O O O O Si O O Si Si Si O O Si O O O O O Si Si Si Si O O O Si O Si O O Si O Si O O O O O O O Si Si O O Si O Si Si O O Si O O O O O Si Hf Hf O Hf Hf O O O Hf O Hf O O O O O O O O O O O Hf Hf O O O O O O O O O O O Hf O O O Hf O Hf Hf O Hf O O Hf O Hf Hf O O Hf O O Hf O O Hf Hf O Hf O O O Hf O Hf O O Hf O O O Be P Be O O O O O Be O O Be P P O O O P O", "tags": "0100100000001111101000011001101000111101010101101010101100100110000111101112121222122222222111221122211212211212121112121222111221112121111212211111111111111111111111", "positions_angstrom": [[1.001, 0.464, 6.268], [0.831, 9.472, 10.062], [0.733, 9.462, 5.641], [10.414, 1.648, 5.926], [2.746, 9.531, 12.052], [9.079, 9.995, 8.605], [3.467, 5.588, 7.48], [7.79, 6.24, 5.28], [2.524, 7.428, 5.655], [0.857, 7.606, 7.593], [3.625, 1.691, 6.732], [9.263, 5.832, 5.863], [9.197, 2.453, 12.097], [4.268, 9.9, 11.677], [6.413, 2.879, 12.045], [7.965, 4.78, 13.595], [7.188, 6.861, 12.009], [1.061, 4.887, 7.83], [0.439, 0.28, 12.282], [0.24, 6.236, 8.223], [2.949, 3.075, 7.218], [9.174, 3.035, 7.96], [0.988, 7.881, 5.99], [8.348, 6.212, 12.938], [2.377, 3.94, 11.249], [4.939, 6.402, 5.332], [7.831, 2.153, 5.902], [0.072, 1.726, 11.548], [0.238, 6.44, 9.819], [4.55, 7.909, 7.412], [4.936, 2.05, 10.003], [6.599, 3.22, 7.96], [0.977, 0.293, 7.874], [2.572, 4.368, 8.092], [7.854, 2.932, 11.279], [0.028, 0.019, 9.125], [0.535, 6.429, 11.416], [7.45, 9.029, 10.468], [10.41, 6.859, 5.27], [5.304, 8.693, 12.05], [3.802, 6.824, 6.447], [7.803, 2.041, 9.931], [9.294, 2.764, 6.336], [8.004, 4.337, 10.282], [5.089, 1.95, 6.064], [6.404, 7.932, 11.087], [2.698, 4.047, 9.662], [7.906, 3.385, 8.937], [1.295, 2.792, 11.667], [3.947, 0.714, 7.965], [4.501, 0.914, 12.282], [9.305, 6.053, 7.487], [10.416, 1.383, 9.983], [6.349, 5.993, 7.442], [1.777, 5.392, 11.713], [4.929, 2.348, 11.598], [7.565, 9.588, 8.936], [6.233, 4.165, 5.505], [0.778, 7.916, 12.054], [6.339, 5.727, 5.835], [6.504, 0.295, 8.71], [5.0, 0.662, 9.161], [1.187, 9.436, 11.638], [2.498, 0.951, 5.82], [7.126, 8.416, 7.917], [6.422, 2.822, 6.373], [9.533, 4.225, 5.61], [9.703, 5.907, 12.126], [5.725, 7.211, 9.773], [3.795, 3.483, 11.928], [4.418, 9.974, 10.078], [5.906, 7.376, 8.147], [1.266, 2.942, 19.274], [8.245, 2.921, 19.187], [4.325, 5.684, 17.068], [8.276, 6.923, 22.955], [6.502, -0.036, 17.817], [1.272, 8.177, 21.37], [2.632, 1.484, 19.219], [1.275, 0.202, 21.565], [3.025, 9.589, 21.854], [4.774, 8.177, 21.372], [4.774, 5.277, 18.98], [-0.472, 5.773, 23.378], [3.025, 2.966, 23.325], [8.275, 5.45, 21.569], [-0.475, 8.213, 23.327], [4.773, 2.927, 21.369], [6.521, 2.965, 23.324], [6.524, 8.216, 23.33], [3.026, 0.526, 23.379], [9.977, 5.13, 15.826], [8.744, 0.954, 17.558], [-0.427, 9.529, 19.528], [3.025, 4.338, 21.854], [-0.475, 9.588, 21.857], [8.644, 6.814, 17.307], [6.461, 5.146, 15.87], [-0.474, 2.965, 23.323], [6.524, 0.526, 23.383], [1.275, 2.928, 21.369], [6.561, 9.322, 19.732], [-0.403, 4.245, 19.632], [3.026, 5.775, 23.381], [3.187, 4.028, 19.778], [8.274, 8.177, 21.372], [4.777, 0.202, 21.565], [8.665, 8.256, 15.809], [-0.412, 1.743, 19.38], [4.774, 5.452, 21.566], [6.804, 0.425, 13.515], [6.524, 9.588, 21.859], [2.921, 9.318, 19.765], [1.276, 6.922, 22.952], [4.657, 2.161, 19.395], [1.262, 6.704, 17.819], [3.201, 3.475, 16.354], [8.274, 0.201, 21.57], [8.414, 3.984, 17.604], [4.776, 1.673, 22.952], [4.564, 0.275, 18.54], [8.275, 1.674, 22.954], [4.774, 6.923, 22.955], [6.523, 5.776, 23.379], [1.48, 3.759, 17.456], [-0.307, 5.509, 17.797], [8.908, 10.308, 15.284], [-0.474, 0.526, 23.379], [1.276, 1.675, 22.952], [6.226, 6.78, 19.166], [9.902, 6.939, 19.503], [1.142, 8.047, 19.203], [6.523, 4.339, 21.854], [6.682, 1.58, 19.08], [-0.474, 4.339, 21.853], [6.38, 4.063, 19.744], [7.97, 9.098, 17.653], [6.744, 8.966, 15.223], [8.068, 7.763, 19.142], [1.278, 5.453, 21.562], [8.336, 4.249, 15.471], [3.021, 8.216, 23.324], [8.274, 2.927, 21.37], [4.739, 8.353, 19.19], [8.657, 7.226, 14.183], [0.17, 8.714, 16.203], [0.403, 0.765, 16.38], [9.752, 0.37, 18.854], [6.226, 10.406, 14.738], [5.251, 8.437, 15.712], [3.253, 1.752, 15.613], [4.588, 3.256, 17.772], [5.206, 8.736, 17.274], [9.105, 2.313, 15.441], [4.944, 7.039, 15.086], [2.96, 0.034, 18.722], [2.172, 9.893, 15.202], [4.694, 9.96, 14.814], [3.42, 0.336, 15.089], [1.173, 9.835, 16.307], [5.036, 5.653, 15.667], [3.53, 6.79, 19.363], [4.157, 4.603, 14.942], [6.368, 0.827, 16.007], [9.328, 0.986, 16.096], [1.828, 9.732, 17.708]]}, "run_times": ["melt and quench of 2 cells with the learned potential PET-MAD, 64 runs (166 atoms): 2,256 to 5,092 s each on 4 vCPUs (AMD EPYC, Intel Xeon).", "r²SCAN relaxation, 126 runs (166 atoms): 120 to 810 s each on 16 vCPUs (AMD EPYC, Intel Xeon).", "HSE06 single point, 4 runs (166 atoms): 592 to 668 s each on 16 vCPUs (AMD EPYC, Intel Xeon)."]}